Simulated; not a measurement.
{"formula": "Mn2Te2Se", "space_group": "R-3m", "property": "band gap", "method": {"name": "HSE06, without phonons or spin–orbit coupling", "program": "dft", "known_error": "In our tests HSE06 left no gap in two magnets that are measured to have one of about 1 eV or more."}, "notes": ["The calculation keeps the crystal's symmetry, so it could miss a gap that needs orbitals or charges to order, or atoms to pair.", "The remaining notes are on the crystal's structure and ground state.", "Without a U, r²SCAN+rVV10 can turn an insulating sulfide or selenide with moments into a metal, as r²SCAN did GaV₄S₈ in our tests, though most such metals had no gap in HSE06 either.", "r²SCAN+rVV10 can give a metal moments that are too large, or that the real one lacks, and can choose the wrong order.", "r²SCAN's large moments on Mn made several metals' volumes over 5% too large in our tests."], "caution": "The crystal's structure or ground state is in some doubt; see the notes after the results.", "values": {"band_gap_eV": 0.0}, "structure": {"cell": {"a": 3.803, "c": 29.04}, "sites": [["Mn", "6c", 0, 0, 0.3881], ["Te", "6c", 0, 0, 0.2237], ["Se", "3a", 0, 0, 0]], "relaxed_in": "r²SCAN+rVV10", "starting_structure": "a calculated one from the Alexandria database"}, "ground_state": {"method": "r²SCAN+rVV10", "program": "dft", "energy_above_hull_meV_per_atom": 63, "band_gap_eV": 0.0, "band_gap_with_spin_orbit_eV": 0.0, "magnetic_order": "ferromagnetic"}, "notes_on_the_results": {"notes": ["It isn't counted as a half-metal in HSE06: the minority spin has a gap of 1.23 eV, but the Fermi level lies at or beyond its lower edge.", "The remaining notes are on the crystal's structure and ground state.", "The Mn ions lie on a symmetry axis and, by a rough count from the net moment, may have their d level partly filled, and no run started from a Jahn–Teller distortion that alternates from ion to ion. So r²SCAN+rVV10 could have missed a gap that needs such a distortion, or an order of the orbitals or charges."]}, "run_times": {"this_property": ["HSE06 single point with band energies, 2 runs (5 atoms, 121 k-points, bands at 8 k-points, spin-polarised): 40 to 43 s each on 16 vCPUs (AMD EPYC).", "PBEsol+U single point, 2 runs (5 atoms, 25 k-points, spin-polarised): 6 to 7 s each on 4 vCPUs (AMD EPYC).", "PBEsol+U search for the lowest filling of the orbitals (5 atoms, 25 k-points, spin-polarised, light settings): 3 s on 4 vCPUs (AMD EPYC).", "Together these used 23 vCPU-minutes."]}}